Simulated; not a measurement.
{"formula": "RhBi2", "space_group": "C2/m", "property": "electric field gradients and quadrupole couplings", "method": {"name": "r²SCAN+rVV10", "program": "dft", "known_error": "In our tests on 74 crystals, 83 quadrupole couplings of various elements lay typically 10% from the measured ones, and within 25% four times in five, though small ones can be far off."}, "notes": ["The gradients are for atoms at rest. Vzz is the tensor's principal value of largest size. A coupling is the size of eQVzz/h, for the isotope's tabulated quadrupole moment Q (Stone, IAEA, INDC(NDS)-0833, 2021, and for Bi arXiv:2503.19488). A site's number counts its element's sites in the structure's order. The gradients are calculated with harder PAW data than usual, which can change the gradients at elements other than Bi by about a tenth.", "Spin–orbit coupling is left out, which can move the gradients at and beside Bi. In our tests it moved some heavy elements' by next to nothing, and Bi's in Bi₂Se₃ by over half."], "caution": "Some of these results are doubtful; see the notes after them.", "structure": {"cell": {"a": 12.789, "b": 4.2, "c": 5.758, "beta": 104.36}, "sites": [["Rh", "4i", 0.2311, 0, 0.3251], ["Bi", "4i", 0.1567, 0, 0.8227], ["Bi", "4i", 0.4105, 0, 0.6997]], "relaxed_in": "r²SCAN+rVV10", "starting_structure": "a calculated one from the Alexandria database"}, "values": {"sites": {"Rh": {"Vzz_1e21_V_per_m2": -4.58, "asymmetry": 0.7}, "Bi1": {"Vzz_1e21_V_per_m2": 10.3, "asymmetry": 0.56, "Vzz_axis": "at 83° to its shortest bond (to Rh)", "isotope": "209Bi", "quadrupole_coupling_size_MHz": 105, "highest_NQR_line_MHz": 17.0}, "Bi2": {"Vzz_1e21_V_per_m2": 40.3, "asymmetry": 0.17, "Vzz_axis": "at 70° to its shortest bond (to Rh)", "isotope": "209Bi", "quadrupole_coupling_size_MHz": 412, "highest_NQR_line_MHz": 68.5}}}, "ground_state": {"method": "r²SCAN+rVV10", "program": "dft", "energy_above_hull_meV_per_atom": 56, "magnetic_order": "none"}, "notes_on_the_results": {"notes": ["By Löwdin's projections, Bi1's p orbital along the axis of Vzz holds 0.99 electrons, and the two across it 1.02 each on average; Bi2's p orbital along the axis of Vzz holds 0.94 electrons, and the two across it 1.08 each on average. These counts move charge from anions to cations, so they compare only between sites with like neighbours, and to about 0.03 electron. In our tests an imbalance of under 0.2 electron followed the gradient poorly.", "At Rh, a coarser mesh of k-points may change the gradient by up to a quarter, or by 0.04 × 10²¹ V/m² where it is small.", "The remaining notes are on the crystal's structure and ground state.", "The crystal lies 56 meV per atom above another structure of this formula, a measured one (COD 1540264) in space group P2_1/c."]}, "run_times": {"this_property": ["r²SCAN+rVV10 single point with electric field gradients, 2 runs (6 atoms, 800 eV cutoff): 26 s (1,375 k-points) and 2.0 min (2,646 k-points) on 16 vCPUs.", "r²SCAN+rVV10 single point (6 atoms, 675 k-points): 23 s on 16 vCPUs (Intel Xeon).", "Together these used 45 vCPU-minutes."]}}